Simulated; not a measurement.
{"formula": "LiAg4Cl5", "space_group": "P3m1", "property": "refractive index and optical absorption", "method": {"name": "r²SCAN+rVV10 by independent particles, moved to HSE06's gap, without excitons, local fields, phonons or spin–orbit coupling", "program": "dft", "known_error": "In our tests on 54 crystals with direct gaps over 1.2 eV, it missed the refractive index measured below the gap by 3% on average, while Abbe numbers were about a quarter too high, and absorption near the edge was often only half the measured."}, "notes": ["The onsets share the error of HSE06's gap. In our tests on 80 compounds of Cu or Ag, HSE06 missed the measured gap by 0.35 eV on average, and was usually too narrow.", "The remaining notes are on the crystal's structure and ground state.", "r²SCAN+rVV10 puts Cu's and Ag's filled d levels too high, so such a compound's gap is typically 1 to 2 eV too narrow, and can close."], "values": {"refractive_index_at_long_wavelengths": 1.84, "electronic_permittivity": 3.38, "refractive_index_at_589_nm": 1.89, "refractive_index_at_589_nm_by_polarisation": {"across c": 1.86, "along c": 1.96}, "birefringence_at_long_wavelengths": 0.088, "birefringence_at_589_nm": 0.109, "abbe_number": null, "onset_of_direct_absorption_at_1_per_μm_eV": 2.75, "onset_above_band_gap_eV": 0.25, "onset_of_direct_absorption_at_10_per_μm_eV": 5.43, "direct_absorption_at_589_nm_per_μm": 0, "efficiency_of_an_ideal_solar_cell_0.5_μm_thick_by_direct_absorption_percent": 6.9}, "structure": {"cell": {"a": 3.957, "c": 35.94}, "sites": [["Li", "1a", 0, 0, 0], ["Li", "1a", 0, 0, 0.1889], ["Ag", "1a", 0, 0, 0.383], ["Ag", "1a", 0, 0, 0.5904], ["Ag", "1a", 0, 0, 0.7978], ["Ag", "1b", "1/3", "2/3", 0.0901], ["Ag", "1b", "1/3", "2/3", 0.279], ["Ag", "1b", "1/3", "2/3", 0.4867], ["Ag", "1b", "1/3", "2/3", 0.6941], ["Ag", "1b", "1/3", "2/3", 0.9015], ["Cl", "1a", 0, 0, 0.1247], ["Cl", "1a", 0, 0, 0.3134], ["Cl", "1a", 0, 0, 0.5208], ["Cl", "1a", 0, 0, 0.7282], ["Cl", "1a", 0, 0, 0.9358], ["Cl", "1b", "1/3", "2/3", 0.0205], ["Cl", "1b", "1/3", "2/3", 0.2094], ["Cl", "1b", "1/3", "2/3", 0.4171], ["Cl", "1b", "1/3", "2/3", 0.6245], ["Cl", "1b", "1/3", "2/3", 0.832]], "relaxed_in": "r²SCAN+rVV10", "starting_structure": "a calculated one from the Alexandria database"}, "ground_state": {"method": "r²SCAN+rVV10", "program": "dft", "energy_above_hull_meV_per_atom": 80, "magnetic_order": "none"}, "notes_on_the_results": {"notes": ["Every transition is moved up by 1.09 eV, which makes the least direct gap 2.50 eV, as in HSE06. That is also its band gap.", "The transition across r²SCAN+rVV10's least direct gap, at Γ, is weak: its Kane energy 2|p|²/m is 0.07 eV, as a mean over polarisations (0.10 across c and 0.00 along c). That is summed over the 2 transitions within about 0.03 eV of the lowest. No transition at that point up to 3.0 eV higher has a mean Kane energy of 1 eV.", "Some polarisation reaches 1 per μm at 2.72 eV, and at 2.93 eV all of them do, a spread of 0.21 eV. By axis, it is first reached at 2.93 eV across c and 2.72 eV along c.", "Up to 10 eV, the mean ε₂, smoothed by 0.1 eV, has a peak of 4.5 at 9.0 eV.", "The mean index rises by 0.0559 from 656 to 486 nm, for an Abbe number of 16.0, which doesn't count, since the crystal absorbs at or near those wavelengths.", "Sunlight (AM1.5G) offers 6.2 mA/cm² above the band gap of 2.50 eV, of which a film 500 nm thick on a mirror, with no reflection at its front, absorbs 3.4. With only the radiative loss of a perfect absorber with that gap, a film's efficiency would be 6.9%."]}, "run_times": {"this_property": ["HSE06 single point with band energies (20 atoms, 49 k-points, bands at 3 k-points): 90 s on 16 vCPUs (Intel Xeon).", "r²SCAN+rVV10 single point with independent-particle optics (20 atoms, 49 k-points, 204 bands, k·p interpolation between the k-points): 85 s on 4 vCPUs (Intel Xeon).", "r²SCAN+rVV10 single point with independent-particle optics (20 atoms, 49 k-points, 1 k-point for the optics, 30 empty bands): 67 s on 4 vCPUs (Intel Xeon).", "Together these used 34 vCPU-minutes."]}}